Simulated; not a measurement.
{"formula": "CaP", "space_group": "P-62m", "property": "point defect", "of": {"defect": "Ge on P's site", "site": ["P", "4h", "1/3", "2/3", 0.2007]}, "method": {"name": "DD-RSH-CAM supercell at one k-point, with the atoms held where r²SCAN left them after a search in PBEsol, and corrected for its size", "program": "VASP 6.6.1, with our DFT code for the band gap and the permittivities, and pydefect 0.10.1 for the correction", "known_error": "Four deep acceptors' levels were 0.4 to 1.2 eV deeper than measured."}, "notes": ["VASP then ran DD-RSH-CAM on four of the defect's structures and on the perfect cell, with the atoms held. Those are the states that were stable in r²SCAN or might become so, and the hybrid hasn't tested any other charge. The valence-band top is the perfect cell's highest level, moved by r²SCAN's step from its k-point to the true top, and the gap of 1.2 eV is DD-RSH-CAM's by our DFT code. DD-RSH-CAM's share of exact exchange falls from 100% at short range to 14% at long range, which is the inverse of the crystal's electronic permittivity, and is half way between at 0.4 Å.", "Each charge's spin was chosen at a k-point that splits degenerate levels, and in PBEsol unless another came close there, so a higher one may be the true one. Only the nearest neighbours are listed, so longer bonds may be left out."], "values": {"host_band_gap_eV": 1.17, "stable_charges": [1, 0, -1], "transition_levels": [{"charges": "+1/0", "above_valence_band_eV": 0.26, "below_conduction_band_eV": 0.91}, {"charges": "0/-1", "above_valence_band_eV": 0.67, "below_conduction_band_eV": 0.5}]}, "structure": {"cell": {"a": 7.638, "c": 5.724}, "sites": [["Ca", "3f", 0.3083, 0, 0], ["Ca", "3g", 0.6428, 0, 0.5], ["P", "2e", 0, 0, 0.3042], ["P", "4h", "1/3", "2/3", 0.2007]], "relaxed_in": "r²SCAN", "starting_structure": "a calculated one from the Materials Project"}, "ground_state": {"method": "r²SCAN", "program": "our DFT code", "energy_above_hull_meV_per_atom": 0, "magnetic_order": "none"}, "notes_on_the_results": {"notes": ["Charges from +3 to −1 were calculated, in a supercell of 48 atoms whose images lie 9.5 Å apart. There, at one mean-value k-point, away from Γ, VASP relaxed 15 defect structures with PBEsol, and then, with r²SCAN, the best at each charge that the defect held. A relaxation stops, often at its first step in the second functional, once it is predicted to gain under 4 meV more in the first or 8 meV in the second, and that gain is counted. One that runs out of steps may have up to 50 meV left. The size correction (after Kumagai and Oba) uses a static permittivity of 10.0 to 15.3 by axis. Of two sites it is on the one that is lowest at a charge of −1, by 0.03 eV in PBEsol. Its other charges were started only there, and on another site its levels may differ.", "As the Fermi level rises through the gap, the defect's charge goes from +1 to 0, then −1. (+1/0) lies 0.26 eV above the valence-band top and 0.91 eV below the conduction-band bottom. (0/−1) lies 0.67 eV above the valence-band top and 0.50 eV below the conduction-band bottom.", "Counting from the valence-band top, the study from r²SCAN's energies, in HSE06's gap of 1.0 eV, has (+1/0) at 0.15 eV; (0/−1) at 0.53 eV. That puts (+1/0) 0.86 eV and (0/−1) 0.48 eV below HSE06's conduction-band bottom.", "At a charge of −1, it has 1 P at 2.43 Å and 3 Ca at 2.91 Å, where P had 1 P at 2.30 Å and 3 Ca at 2.89 Å. At a charge of 0, with one unpaired electron and 44% of the atoms' spin on one Ge, it has 1 P at 2.36 Å, where P had 1 P at 2.30 Å. At a charge of +1, with two unpaired electrons and 42% of the atoms' spin on one Ge, it has 1 P at 2.30 Å, where P had 1 P at 2.30 Å.", "The remaining notes are on the crystal's structure and ground state.", "At its size, the gap in r²SCAN is typically 20 to 40% too narrow, by our tests, and can be under half the real one."]}, "run_times": {"this_property": ["Our DFT code, r²SCAN DFPT permittivity and Born charges with their ground state (12 atoms, 96 k-points, 288-point k-mesh for the density and further k-points of its own for the field's response): 65 s on 16 vCPUs (AMD EPYC).", "Our DFT code, RPA@r²SCAN dielectric matrix at one q-point with its ground state (12 atoms, 2 k-points, 1,206 empty bands, 150 eV screening cutoff): 26 s on 16 vCPUs (Intel Xeon).", "Our DFT code, DD-RSH-CAM single point (12 atoms, 80 k-points): 1.9 min on 16 vCPUs (Intel Xeon).", "Our DFT code, DD-RSH-CAM's screened stand-in single point with band energies (12 atoms, 80 k-points, bands at 2 k-points): 2.0 min on 16 vCPUs (Intel Xeon).", "Our DFT code, r²SCAN single point (12 atoms, 36 k-points): 12 s on 4 vCPUs (Intel Xeon).", "Our DFT code, HSE06 single point with band energies (12 atoms, 80 k-points, bands at 2 k-points): 78 s on 16 vCPUs (Intel Xeon).", "Our DFT code, r²SCAN single point with band energies (12 atoms, 80 k-points, bands at 4 k-points): 11 s on 4 vCPUs (Intel Xeon).", "Our DFT code, r²SCAN DFPT Γ-point phonons, permittivity and Born charges with their ground state (12 atoms, 96 k-points, 288-point k-mesh for the density and further k-points of its own for the field's response): 81 s on 16 vCPUs (AMD EPYC).", "pydefect, finite-size charge corrections, 35 runs: 2 to 4 s each on 4 vCPUs, summing to 1.8 min.", "Its runs, timed or not, include those on the perfect crystal, and the semilocal search for the defect's structures."]}}